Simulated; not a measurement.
{"formula": "La3Ru3Al", "space_group": "Cmcm", "property": "Mössbauer parameters", "of": {"nucleus": "99Ru"}, "method": {"name": "r²SCAN", "program": "dft", "known_error": "In our tests its isomer shifts missed 11 measured ones by 0.06 mm/s on average, of a range of 1.9."}, "notes": ["The parameters are for atoms at rest. Velocities are for the γ ray of 89.4 keV. The coupling is eQVzz, for the excited level's tabulated quadrupole moment Q of +231 mb (Stone, IAEA, INDC(NDS)-0833, 2021). A site's number counts its element's sites in the structure's order.", "The isomer shift is against Ru metal, from the density at the nucleus by a straight line that is fitted to the measured shifts of 11 sites. Four of those are complex ions, which we calculated in salts of our own choice. We haven't compared this nucleus's calculated couplings with measured ones.", "Where the asymmetry is near 1, the signs and Vzz's axis say little."], "structure": {"cell": {"a": 4.109, "b": 11.267, "c": 13.591}, "sites": [["La", "4c", 0, 0.0256, 0.25], ["La", "8f", 0, 0.2986, 0.107], ["Ru", "4c", 0, 0.7315, 0.25], ["Ru", "8f", 0, 0.4124, 0.5845], ["Al", "4a", 0, 0, 0]], "relaxed_in": "r²SCAN", "starting_structure": "a calculated one from the Alexandria database"}, "values": {"sites": {"Ru1": {"isomer_shift_mm_per_s": 0.19, "quadrupole_coupling_mm_per_s": -0.15, "Vzz_1e21_V_per_m2": -1.99, "asymmetry": 0.78, "Vzz_axis": "along b"}, "Ru2": {"isomer_shift_mm_per_s": -0.07, "quadrupole_coupling_mm_per_s": -0.96, "Vzz_1e21_V_per_m2": -12.3, "asymmetry": 0.95, "Vzz_axis": "towards a neighbouring Ru"}}, "mean_isomer_shift_mm_per_s": 0.02}, "ground_state": {"method": "r²SCAN", "program": "dft", "energy_above_hull_meV_per_atom": 72, "magnetic_order": "none"}, "notes_on_the_results": {"notes": ["By Löwdin's projections, Ru1's d orbitals hold 7.52 electrons, and dxy + dx²−y² − (dxz + dyz)/2 − dz² is +0.06, with z along the axis of Vzz; Ru2's d orbitals hold 7.56 electrons, and dxy + dx²−y² − (dxz + dyz)/2 − dz² is +0.13, with z along the axis of Vzz. These counts move charge from anions to cations, so they compare only between sites with like neighbours, and to about 0.03 electron. A positive imbalance makes Vzz more positive, but uneven p orbitals, which aren't counted, often outweigh it."]}, "run_times": {"this_property": ["r²SCAN single point with electric field gradients, 2 runs (14 atoms): 14 s (324 k-points) and 26 s (648 k-points) on 16 vCPUs (AMD EPYC).", "r²SCAN single point (14 atoms, 324 k-points): 22 s on 16 vCPUs (AMD EPYC).", "Together these used 17 vCPU-minutes."]}}